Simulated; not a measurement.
{"formula": "CoPt", "space_group": "R-3m", "property": "orbital make-up of the electronic states", "method": {"name": "r²SCAN, with Löwdin's projections of the states", "program": "our DFT code", "known_error": "In our tests on 61 crystals, our DFT code and VASP agreed within 0.05 eV on a centre and 1 point on a share nine times in ten, but another choice of orbitals often changes a share by 10 to 60% of itself, and typically moves a centre by 0.1 eV, or by 0.3 for an early metal's d and 0.7 for a metal's p."}, "notes": ["Our DFT code projects the states on free atoms' orbitals, made orthogonal by Löwdin's method, and our own script averages over energy, so counts and shares are approximate.", "A shell's centre is the mean energy of the middle 80% of its filled states, over all its element's atoms, and its marks are the means around their 10% and 90% points. Its count includes its share of the bonds, so a formally empty shell has one too.", "Energies are from the Fermi level, and states are counted down to −12 eV. A shell may have gaps between its marks, so its centre is a mean and needn't be a level. Weight in a distant band can pull a mark far out, and the centre too.", "Densities of states are of both spins, and are converged to about 5%, except beside narrow peaks and in dips. Those at the Fermi level are averaged over about 0.1 eV, so beside a steep edge they take in its tail.", "The rest of the states lies in shells that aren't named, such as most elements' outer s, or in no orbital, as between the atoms. Most metals' empty p shells aren't projected on, so their neighbours' counts and shares take in part of that weight.", "These states are calculated without spin–orbit coupling, which would split Pt 5d.", "The remaining notes are on the crystal's structure and ground state.", "r²SCAN puts the magnetic metals Cr, Fe and Co too low in energy beside many of their compounds, so one that has been made can seem unstable, most of all where that element is among its competing phases.", "r²SCAN can give a metal moments that are too large, or that the real one lacks, and can choose the wrong order."], "caution": "The crystal's structure or ground state is in some doubt; see the notes after the results.", "values": {"filled_shells": {"Co 3d": {"electrons_per_atom": 7.7, "centre_eV": -2.51, "lower_mark_eV": -4.8, "upper_mark_eV": -0.6}, "Pt 5d": {"electrons_per_atom": 9.0, "centre_eV": -4.05, "lower_mark_eV": -6.5, "upper_mark_eV": -1.3}}, "states_at_the_fermi_level_per_eV_per_atom": 0.87, "mean_states_per_eV_per_atom_in_ranges_from_the_fermi_level": {"−1.5 to 0 eV": 1.22, "−0.3 to 0 eV": 0.98, "0 to 0.3 eV": 0.83, "0 to 1.5 eV": 0.9}, "shares_at_the_fermi_level_percent": {"Co 3d": 65, "Pt 5d": 26, "the rest": 9}, "states_at_the_fermi_level_per_eV_per_atom_of_its_element": {"Co 3d": 1.13, "Pt 5d": 0.46}}, "structure": {"cell": {"a": 2.686, "c": 12.856}, "sites": [["Co", "3a", 0, 0, 0], ["Pt", "3b", 0, 0, 0.5]], "relaxed_in": "r²SCAN", "starting_structure": "a calculated one from the Materials Project"}, "ground_state": {"method": "r²SCAN", "program": "our DFT code", "energy_above_hull_meV_per_atom": 87, "magnetic_order": "ferromagnetic"}, "notes_on_the_results": {"notes": ["Within 1.5 eV of the Fermi level the density of states, per eV and atom and averaged over about 0.1 eV, is highest (1.65) at −1.40 eV. Within 1.5 eV of the Fermi level it is lowest (0.60) at the upper end of that range.", "The remaining notes are on the crystal's structure and ground state.", "Another structure of this formula, a measured one (COD 1525472) in space group P4/mmm, lies 85 meV per atom below the crystal."]}, "run_times": {"this_property": ["Our DFT code, r²SCAN single point with density of states (2 atoms, 15×15×15 k-mesh, 28×28×28 k-mesh for the density of states, spin-polarised): 24 s on 16 vCPUs (Intel Xeon)."]}}